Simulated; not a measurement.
{"formula": "PtRhTe2", "space_group": "Amm2", "property": "plasma frequency and Fermi velocity", "method": {"name": "r²SCAN", "program": "The DFT code and BoltzTraP2 26.3.1", "known_error": "In our tests on 28 metals, its plasma frequencies missed the measured ones by 13% in the median and were mostly too high, most of all in the magnets Fe and FeSn, at 1.7 and 2.6 times the measured."}, "notes": ["BoltzTraP2 interpolated the bands from 978 irreducible k-points. The sums over the Fermi surface are at 300 K, without spin–orbit coupling. The plasma frequency is Drude's, unscreened. All electrons are taken to have one mean free path λ, which isn't calculated. Correlations that make electrons heavier are left out."], "structure": {"cell": {"a": 5.005, "b": 4.837, "c": 7.567}, "sites": [["Pt", "2a", 0, 0, 0], ["Rh", "2b", 0.5, 0, 0.2069], ["Te", "2a", 0, 0, 0.3462], ["Te", "2b", 0.5, 0, 0.8595]], "relaxed_in": "r²SCAN", "starting_structure": "a calculated one from the Alexandria database"}, "values": {"plasma_frequency_eV": 4.19, "rms_fermi_velocity_1e5_m_per_s": 5.55, "resistivity_times_mean_free_path_1e-16_ohm_m2": 16.2, "lowest_plasma_frequency_eV": 3.32, "highest_plasma_frequency_eV": 5.16, "resistivity_times_mean_free_path_along_best_axis_1e-16_ohm_m2": 10.9, "resistivity_times_mean_free_path_along_worst_axis_1e-16_ohm_m2": 27.0}, "ground_state": {"method": "r²SCAN", "program": "dft", "energy_above_hull_meV_per_atom": 151, "magnetic_order": "none"}, "notes_on_the_results": {"notes": ["The plasma frequency is 5.16 eV along b, 3.87 along c and 3.32 along a, with a root mean square of 4.19. On their own k-mesh, these sums have 0.50 states per eV and atom at the Fermi level.", "The resistivity times λ is 10.9 × 10⁻¹⁶ Ω m² along b, 17.8 along c and 27.0 along a, with a harmonic mean of 16.2."]}, "run_times": {"this_property": ["r²SCAN single point with band energies, 4 runs (4 atoms, 480 k-points): from 28 s (bands at 156 k-points) to 48 s (bands at 320 k-points) on 4 vCPUs (Intel Xeon), summing to 2.5 min.", "r²SCAN single point with band energies (4 atoms, 480 k-points, bands at 978 k-points): 10 s on 16 vCPUs (AMD EPYC).", "BoltzTraP2, band interpolation and Boltzmann transport, 3 runs (4 atoms, 4 bands): from 7 s (156 irreducible k-points) to 9 s (978 irreducible k-points) on 4 vCPUs (AMD EPYC), summing to 23 s.", "Together these used 14 vCPU-minutes."]}}